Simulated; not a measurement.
{"formula": "SnTa3(PO4)6", "space_group": "R3", "property": "electronic permittivity and Born charges", "method": {"name": "HSE06 perturbation theory, with the ions held, on the structure from r²SCAN, in its magnetic order", "program": "dft", "known_error": "In our tests of HSE06 on 15 magnetic insulators, beside four in which it gave no value or didn't finish, the electronic permittivity was typically 6% from the measured one, and no crystal's mean error was much over 10%, except in two compounds of Eu, whose values were 20 and 51% too high, but no tested crystal had a moment on a 4d or 5d metal."}, "notes": ["The indices and the reflectance, at normal incidence, hold well below the gap and above the vibrations, and the polarisability is by Clausius and Mossotti's relation. A single permittivity is a mean over directions, and the single index and the reflectance follow from the mean electronic permittivity. The principal indices are listed lowest first, and the birefringence is their spread.", "Tensors have x along a and y in the plane of a and b, and a Born tensor is that of the atom at its site's listed position, with a row for each direction of the field. An element's sites are numbered in the structure's order.", "The structure's stability wasn't tested in HSE06.", "The values leave out spin–orbit coupling.", "The remaining notes are on the crystal's structure and ground state.", "The magnetic orders were compared without spin–orbit coupling, which is strong on Ta, and can change which is lowest.", "r²SCAN can choose the wrong magnetic order, or give one to a crystal that really has none."], "caution": "Some of these results are doubtful; see the notes after them.", "values": {"electronic_permittivity": 3.22, "refractive_index": 1.79, "principal_refractive_indices": [1.757, 1.757, 1.868], "birefringence": 0.111, "reflectance_below_the_gap": 0.081, "electronic_polarisability_Å3_per_formula_unit": 49.2, "electronic_permittivity_tensor": [[3.09, 0, 0], [0, 3.09, 0], [0, 0, 3.49]], "born_charges_e": [{"site": "Sn", "mean": 4.68, "tensor": [[4.72, 0.33, 0], [-0.33, 4.72, 0], [0, 0, 4.59]]}, {"site": "Ta1", "mean": 6.83, "tensor": [[7.01, 0.25, 0], [-0.25, 7.01, 0], [0, 0, 6.47]]}, {"site": "Ta2", "mean": 7.1, "tensor": [[6.98, -0.19, 0], [0.19, 6.98, 0], [0, 0, 7.34]]}, {"site": "Ta3", "mean": 5.39, "tensor": [[5.67, 0.29, 0], [-0.29, 5.67, 0], [0, 0, 4.84]]}, {"site": "P1", "mean": 4.14, "tensor": [[4.58, -0.47, -0.1], [-0.18, 4.36, 0.22], [1.32, 0.29, 3.48]]}, {"site": "P2", "mean": 4.65, "tensor": [[4.68, -0.55, 0.14], [0.17, 4.97, 0.64], [1.87, 0.83, 4.29]]}, {"site": "O1", "mean": -2.05, "tensor": [[-1.66, 1.01, 1.06], [0.75, -2.41, -1.48], [0.27, -0.77, -2.1]]}, {"site": "O2", "mean": -2.27, "tensor": [[-1.4, 0.84, 0.46], [1.17, -3.74, -1.19], [0.77, -1.55, -1.67]]}, {"site": "O3", "mean": -2.36, "tensor": [[-2.36, 1.53, -1.05], [1.19, -2.98, 0.96], [-1.19, 1.85, -1.74]]}, {"site": "O4", "mean": -1.89, "tensor": [[-1.37, 0.41, -0.44], [0.24, -2.1, 0.85], [-0.49, 0.73, -2.2]]}, {"site": "O5", "mean": -2.47, "tensor": [[-4.08, 0.49, -1.37], [0.35, -1.15, 0.05], [-2.43, 0.16, -2.19]]}, {"site": "O6", "mean": -2.19, "tensor": [[-3.08, -0.02, -1.91], [-0.08, -1.08, -0.03], [-1.3, 0.21, -2.42]]}, {"site": "O7", "mean": -1.72, "tensor": [[-1.52, -0.58, -0.69], [-0.38, -1.72, -0.88], [-0.39, -0.71, -1.93]]}, {"site": "O8", "mean": -1.83, "tensor": [[-1.5, -0.68, -0.21], [-0.78, -2.72, -0.48], [-0.54, -0.78, -1.27]]}]}, "structure": {"cell": {"a": 8.702, "c": 22.167}, "sites": [["Sn", "3a", 0, 0, -0.0007], ["Ta", "3a", 0, 0, 0.2152], ["Ta", "3a", 0, 0, 0.4995], ["Ta", "3a", 0, 0, 0.7137], ["P", "9b", 0.0016, 0.2872, 0.6076], ["P", "9b", 0.005, 0.7203, 0.1052], ["O", "9b", 0.0098, 0.1889, 0.5512], ["O", "9b", 0.0098, 0.1899, 0.2649], ["O", "9b", 0.0474, 0.8342, 0.7628], ["O", "9b", 0.0597, 0.8439, 0.0511], ["O", "9b", 0.1547, 0.6788, 0.1163], ["O", "9b", 0.1586, 0.6807, 0.8287], ["O", "9b", 0.1629, 0.4559, 0.3299], ["O", "9b", 0.1767, 0.4593, 0.6121]], "relaxed_in": "r²SCAN", "starting_structure": "a guess, made by putting other elements into another crystal's structure, and relaxing or resizing it with learned potentials"}, "ground_state": {"method": "r²SCAN", "program": "dft", "energy_above_hull_meV_per_atom": 3, "magnetic_order": "ferromagnetic", "kind_of_order_is_decided_in_this_method": false}, "notes_on_the_results": {"notes": ["Where the gap without exact exchange is narrow or closed, as it is here, HSE06's electronic permittivity can be far off.", "The remaining notes are on the crystal's structure and ground state.", "The magnetic order is undecided, since the lowest states are too close to rank with confidence.", "Without a U, the gap in r²SCAN of a compound with moments on an open d shell can be several times too narrow."]}, "run_times": {"this_property": ["HSE06 single point (34 atoms, 16 k-points, spin-polarised): 1.9 min on 16 vCPUs (Intel Xeon).", "HSE06 DFPT permittivity and Born charges with their ground state (34 atoms, 16 k-points, further k-points of its own for the field's response, spin-polarised): 25 min on 32 vCPUs (Intel Xeon).", "Together these used 14 vCPU-hours."]}}